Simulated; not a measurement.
{"material": "monolayer ZrS₃ on Bi(0001)", "family": "contacts to monolayer semiconductors", "design": {"channel": "ZrS3", "contact": "Bi", "face": null}, "system": "monolayer ZrS₃ on Bi(0001)", "channel": "ZrS₃", "contact": "Bi", "contact_structure": "arsenic type", "contact_face": "(0001)", "method": "One unstrained sheet on a slab of the contact, relaxed in r²SCAN+rVV10 by our DFT code, with 0.1 eV of Gaussian smearing, from a structure that the learned potential PET-MAD had chosen and relaxed. The free sheet's HSE06 band edges, with spin–orbit shifts from r²SCAN in VASP, are placed by the electrostatic potential at the sheet's innermost atoms. The values are the cells' weighted mean.", "check_against_measurements": {"summary": "Against published spectra of 18 monolayers on clean conductors (such as those of Bruix et al.), hole barriers were 0.20 eV off (root mean square, and 0.64 at worst), and the change from one channel to another 0.13 eV off, while three monolayer transistors' electron barriers (Xing et al. and Liu et al.) were 0.16 to 0.63 eV under the calculated ones. The change from one contact to another is much less sure: in those spectra it was 0.23 eV off, no better than predicting no change (0.20), and in devices, mostly of thicker flakes that were calculated as one sheet, it was 0.34 eV off against 0.42, a gain that rests on one laboratory's series, with only 5 of 14 large calculated changes measured at half their size or more. One more measured contact gave no result, as its relaxation didn't settle. A later comparison, with one spectrum each of MoSSe, WSSe, PtTe₂, phosphorene, arsenene and PbI₂ (such as that of Sakano et al.), was worse: their hole barriers were 0.38 eV off (0.73 for phosphorene), and a change of channel 0.41 eV, against 0.73 for predicting none. Beyond those, only the dichalcogenides of Mo and W, PtSe₂, InSe and GaSe were compared. The other properties, the metallic compounds and most of the other contacts weren't.", "properties": {"electron barrier": {"bar": "missed, with an error of 0.23 eV in a change of contact in spectra, against 0.20 for predicting no change, though it met the bar in devices and, over all the spectra, for a change of channel", "least_change_taken_as_resolved": "0.45 eV"}, "hole barrier": {"bar": "missed, with an error of 0.23 eV in a change of contact in spectra, against 0.20 for predicting no change, though it met the bar in devices and, over all the spectra, for a change of channel", "least_change_taken_as_resolved": "0.45 eV"}}, "failed": {"a barrier's change between two contacts, against spectra": "an error in a change of 0.23 eV, against a bar of 0.40 and 0.20 for predicting no change, though it beat that against devices"}}, "limits": "This is an ideal, clean and static contact to an undoped sheet, unlike a metal that is evaporated straight onto one. The free sheet's edges are moved rigidly, which leaves out the contact's screening of the gap and the mixing of their states. Barriers read from transistors can be far lower. Only pure Fe, Co and Ni have spin, and no charge density wave is looked for, though a contact's free top layer can relax into one. The sheet can shift one thin slab's work function by up to about 0.3 eV.", "definitions": "The electron barrier is the sheet's conduction edge less the Fermi level, and the hole barrier the Fermi level less its valence edge. The spacing is between the two facing planes of atoms. The work of separation parts the two without letting either relax.", "free_sheet": {"structure": "ZrSe₃ type", "lattice_A": [3.635, 5.155], "ionisation_energy_eV": 6.634, "electron_affinity_eV": 4.61}, "values": {"electron_barrier_eV": 0.111, "hole_barrier_eV": 1.913, "work_function_of_slab_underside_eV": 4.067, "vacuum_level_change_on_adding_sheet_eV": 0.68, "rigid_work_of_separation_J_per_m2": 0.303, "spacing_between_outer_planes_A": 3.29}, "cells": [{"contact_thickness": "6 planes", "contact_strains": [0.0161, -0.0445], "area_A2": 206.09, "weight": 0.5, "values": {"electron_barrier_eV": 0.111, "hole_barrier_eV": 1.913, "work_function_of_slab_underside_eV": 4.075, "vacuum_level_change_on_adding_sheet_eV": 0.673, "rigid_work_of_separation_J_per_m2": 0.301, "spacing_between_outer_planes_A": 3.294}, "largest_force_eV_per_A": 0.006, "structure_from_learned_potential": {"cell_A": [[-7.269, 5.155, 0.0], [-10.904, -20.619, 0.0], [0.0, 0.0, 33.469]], "symbols": ["Zr", "Zr", "S", "S", "S", "S", "S", "S", "Zr", "Zr", "S", "S", "S", "S", "S", "S", "Zr", "Zr", "S", "S", "S", "S", "S", "S", "Zr", "Zr", "S", "S", "S", "S", "S", "S", "Zr", "Zr", "S", "S", "S", "S", "S", "S", "Zr", "Zr", "S", "S", "S", "S", "S", "S", "Zr", "Zr", "S", "S", "S", "S", "S", "S", "Zr", "Zr", "S", "S", "S", "S", "S", "S", "Zr", "Zr", "S", "S", "S", "S", "S", "S", "Zr", "Zr", "S", "S", "S", "S", "S", "S", "Zr", "Zr", "S", "S", "S", "S", "S", "S", "Bi", "Bi", "Bi", "Bi", "Bi", "Bi", "Bi", "Bi", "Bi", "Bi", "Bi", "Bi", "Bi", "Bi", "Bi", "Bi", "Bi", "Bi", "Bi", "Bi", "Bi", "Bi", "Bi", "Bi", "Bi", "Bi", "Bi", "Bi", "Bi", "Bi", "Bi", "Bi", "Bi", "Bi", "Bi", "Bi", "Bi", "Bi", "Bi", "Bi", "Bi", "Bi", "Bi", "Bi", "Bi", "Bi", "Bi", "Bi", "Bi", "Bi", "Bi", "Bi", "Bi", "Bi", "Bi", "Bi", "Bi", "Bi", "Bi", "Bi", "Bi", "Bi", "Bi", "Bi", "Bi", "Bi", "Bi", "Bi", "Bi", "Bi", "Bi", "Bi"], "positions_A": [[-26.577, -25.338, 24.853], [-24.749, -22.737, 22.128], [-26.538, -23.78, 20.535], [-24.779, -24.315, 26.445], [-26.548, -21.706, 20.506], [-24.749, -21.189, 26.469], [-26.571, -22.746, 23.967], [-24.762, -20.16, 23.028], [-26.575, -20.163, 24.905], [-24.781, -17.586, 22.111], [-26.596, -18.652, 20.561], [-24.758, -19.121, 26.464], [-26.611, -16.581, 20.5], [-24.735, -16.006, 26.42], [-26.577, -17.578, 23.976], [-24.777, -15.003, 22.968], [-22.941, -25.331, 24.891], [-21.132, -22.739, 22.134], [-22.929, -23.746, 20.501], [-21.135, -24.298, 26.468], [-22.946, -21.673, 20.576], [-21.107, -21.17, 26.454], [-22.94, -22.743, 23.985], [-21.132, -20.158, 23.005], [-22.938, -20.152, 24.894], [-21.155, -17.59, 22.068], [-22.99, -18.629, 20.491], [-21.114, -19.102, 26.44], [-22.994, -16.555, 20.503], [-21.104, -16.008, 26.376], [-22.944, -17.576, 23.94], [-21.136, -15.004, 22.922], [-22.937, -14.986, 24.823], [-21.143, -12.437, 21.985], [-22.988, -13.492, 20.424], [-21.103, -13.94, 26.358], [-22.984, -11.42, 20.402], [-21.124, -10.884, 26.322], [-22.944, -12.423, 23.849], [-21.124, -9.854, 22.87], [-19.302, -20.142, 24.868], [-17.518, -17.59, 22.025], [-19.356, -18.646, 20.464], [-17.469, -19.093, 26.4], [-19.365, -16.576, 20.439], [-17.478, -16.021, 26.34], [-19.312, -17.574, 23.893], [-17.497, -15.005, 22.886], [-19.302, -14.991, 24.784], [-17.493, -12.427, 21.972], [-19.321, -13.471, 20.382], [-17.473, -13.954, 26.329], [-19.332, -11.4, 20.38], [-17.501, -10.904, 26.323], [-19.308, -12.427, 23.821], [-17.479, -9.854, 22.88], [-19.306, -9.857, 24.754], [-17.463, -7.267, 22.008], [-19.265, -8.297, 20.391], [-17.496, -8.838, 26.332], [-19.276, -6.227, 20.404], [-17.508, -5.771, 26.388], [-19.298, -7.284, 23.839], [-17.473, -4.702, 22.953], [-15.669, -15.001, 24.758], [-13.84, -12.429, 21.982], [-15.667, -13.455, 20.372], [-13.849, -13.972, 26.317], [-15.656, -11.384, 20.398], [-13.874, -10.919, 26.35], [-15.669, -12.434, 23.817], [-13.835, -9.857, 22.91], [-15.672, -9.868, 24.774], [-13.824, -7.268, 22.057], [-15.619, -8.283, 20.422], [-13.871, -8.851, 26.364], [-15.618, -6.21, 20.457], [-13.869, -5.764, 26.43], [-15.665, -7.286, 23.878], [-13.835, -4.701, 22.997], [-12.039, -9.874, 24.813], [-10.196, -7.268, 22.1], [-11.981, -8.271, 20.452], [-10.24, -8.858, 26.406], [-11.993, -6.2, 20.517], [-10.222, -5.747, 26.461], [-12.029, -7.288, 23.928], [-10.213, -4.699, 23.024], [-13.776, -13.883, 17.205], [-13.208, -9.564, 17.224], [-10.147, -16.443, 17.191], [-9.593, -12.143, 17.171], [-8.974, -7.848, 17.132], [-8.302, -3.572, 17.139], [-7.645, 0.708, 17.199], [-5.332, -10.406, 17.168], [-4.676, -6.136, 17.128], [-4.013, -1.865, 17.152], [-3.422, 2.448, 17.174], [0.213, -0.124, 17.213], [-11.744, -18.443, 15.549], [-11.206, -14.138, 15.543], [-15.395, -15.855, 15.553], [-14.822, -11.553, 15.578], [-6.985, -12.406, 15.568], [-6.372, -8.094, 15.509], [-5.697, -3.806, 15.506], [-10.648, -9.828, 15.543], [-10.015, -5.513, 15.519], [-9.323, -1.228, 15.532], [-1.399, -2.115, 15.566], [-5.059, 0.468, 15.548], [-16.558, -13.46, 12.94], [-8.683, -14.319, 12.94], [-12.923, -16.037, 12.94], [-12.317, -11.742, 12.94], [-11.712, -7.446, 12.94], [-11.106, -3.15, 12.94], [-3.231, -4.009, 12.94], [-8.077, -10.023, 12.94], [-7.471, -5.728, 12.94], [-6.865, -1.432, 12.94], [-6.26, 2.864, 12.94], [-2.625, 0.286, 12.94], [-3.635, 2.577, 11.304], [-13.933, -13.746, 11.304], [0.0, 0.0, 11.304], [-10.298, -16.324, 11.304], [-9.692, -12.028, 11.304], [-9.087, -7.732, 11.304], [-8.481, -3.436, 11.304], [-13.327, -9.45, 11.304], [-5.452, -10.31, 11.304], [-4.846, -6.014, 11.304], [-4.24, -1.718, 11.304], [-7.875, 0.859, 11.304], [-11.914, -18.328, 8.644], [-11.308, -14.032, 8.644], [-15.548, -15.751, 8.644], [-14.942, -11.455, 8.644], [-7.067, -12.314, 8.644], [-6.462, -8.019, 8.644], [-5.856, -3.723, 8.644], [-10.702, -9.737, 8.644], [-10.096, -5.441, 8.644], [-9.49, -1.146, 8.644], [-1.615, -2.005, 8.644], [-5.25, 0.573, 8.644], [-6.26, 2.864, 7.0], [-16.558, -13.46, 7.0], [-2.625, 0.286, 7.0], [-12.923, -16.037, 7.0], [-12.317, -11.742, 7.0], [-11.712, -7.446, 7.0], [-11.106, -3.15, 7.0], [-8.683, -14.319, 7.0], [-8.077, -10.023, 7.0], [-7.471, -5.728, 7.0], [-6.865, -1.432, 7.0], [-3.231, -4.009, 7.0]]}, "structure_after_dft": {"cell_A": [[-7.269, 5.155, 0.0], [-10.904, -20.619, 0.0], [0.0, 0.0, 33.469]], "symbols": ["Zr", "Zr", "S", "S", "S", "S", "S", "S", "Zr", "Zr", "S", "S", "S", "S", "S", "S", "Zr", "Zr", "S", "S", "S", "S", "S", "S", "Zr", "Zr", "S", "S", "S", "S", "S", "S", "Zr", "Zr", "S", "S", "S", "S", "S", "S", "Zr", "Zr", "S", "S", "S", "S", "S", "S", "Zr", "Zr", "S", "S", "S", "S", "S", "S", "Zr", "Zr", "S", "S", "S", "S", "S", "S", "Zr", "Zr", "S", "S", "S", "S", "S", "S", "Zr", "Zr", "S", "S", "S", "S", "S", "S", "Zr", "Zr", "S", "S", "S", "S", "S", "S", "Bi", "Bi", "Bi", "Bi", "Bi", "Bi", "Bi", "Bi", "Bi", "Bi", "Bi", "Bi", "Bi", "Bi", "Bi", "Bi", "Bi", "Bi", "Bi", "Bi", "Bi", "Bi", "Bi", "Bi", "Bi", "Bi", "Bi", "Bi", "Bi", "Bi", "Bi", "Bi", "Bi", "Bi", "Bi", "Bi", "Bi", "Bi", "Bi", "Bi", "Bi", "Bi", "Bi", "Bi", "Bi", "Bi", "Bi", "Bi", "Bi", "Bi", "Bi", "Bi", "Bi", "Bi", "Bi", "Bi", "Bi", "Bi", "Bi", "Bi", "Bi", "Bi", "Bi", "Bi", "Bi", "Bi", "Bi", "Bi", "Bi", "Bi", "Bi", "Bi"], "positions_A": [[-26.578, -25.333, 24.795], [-24.744, -22.736, 22.084], [-26.548, -23.792, 20.527], [-24.779, -24.311, 26.391], [-26.543, -21.722, 20.45], [-24.749, -21.192, 26.416], [-26.57, -22.739, 23.944], [-24.76, -20.161, 22.978], [-26.574, -20.161, 24.85], [-24.776, -17.589, 22.072], [-26.596, -18.676, 20.571], [-24.756, -19.121, 26.413], [-26.593, -16.609, 20.438], [-24.733, -16.008, 26.373], [-26.574, -17.573, 23.955], [-24.776, -15.004, 22.922], [-22.942, -25.331, 24.835], [-21.126, -22.74, 22.095], [-22.931, -23.722, 20.443], [-21.135, -24.294, 26.414], [-22.932, -21.654, 20.573], [-21.104, -21.176, 26.404], [-22.941, -22.748, 23.961], [-21.129, -20.16, 22.96], [-22.937, -20.156, 24.842], [-21.155, -17.594, 22.042], [-22.979, -18.616, 20.449], [-21.113, -19.104, 26.394], [-22.975, -16.545, 20.494], [-21.104, -16.011, 26.33], [-22.945, -17.581, 23.926], [-21.136, -15.004, 22.882], [-22.936, -14.988, 24.773], [-21.144, -12.438, 21.959], [-22.984, -13.486, 20.405], [-21.102, -13.94, 26.317], [-22.972, -11.413, 20.379], [-21.124, -10.883, 26.274], [-22.944, -12.422, 23.836], [-21.125, -9.852, 22.828], [-19.3, -20.143, 24.818], [-17.517, -17.589, 21.993], [-19.355, -18.662, 20.468], [-17.466, -19.092, 26.356], [-19.36, -16.591, 20.405], [-17.476, -16.019, 26.297], [-19.307, -17.573, 23.881], [-17.5, -15.003, 22.844], [-19.301, -14.99, 24.737], [-17.494, -12.427, 21.939], [-19.323, -13.476, 20.364], [-17.47, -13.949, 26.285], [-19.331, -11.404, 20.355], [-17.5, -10.9, 26.277], [-19.306, -12.426, 23.806], [-17.481, -9.852, 22.835], [-19.306, -9.855, 24.703], [-17.46, -7.264, 21.976], [-19.265, -8.298, 20.374], [-17.492, -8.83, 26.282], [-19.274, -6.225, 20.374], [-17.507, -5.765, 26.337], [-19.302, -7.28, 23.819], [-17.475, -4.699, 22.904], [-15.669, -14.999, 24.708], [-13.839, -12.43, 21.946], [-15.671, -13.458, 20.35], [-13.846, -13.968, 26.274], [-15.656, -11.385, 20.368], [-13.874, -10.917, 26.3], [-15.669, -12.431, 23.798], [-13.836, -9.855, 22.86], [-15.672, -9.865, 24.719], [-13.822, -7.269, 22.017], [-15.631, -8.29, 20.401], [-13.87, -8.846, 26.315], [-15.621, -6.218, 20.419], [-13.87, -5.762, 26.376], [-15.665, -7.282, 23.857], [-13.835, -4.7, 22.943], [-12.04, -9.871, 24.758], [-10.189, -7.265, 22.062], [-11.984, -8.257, 20.416], [-10.239, -8.849, 26.352], [-11.988, -6.187, 20.508], [-10.221, -5.746, 26.408], [-12.033, -7.287, 23.904], [-10.213, -4.698, 22.972], [-13.78, -13.857, 17.164], [-13.223, -9.546, 17.192], [-10.156, -16.415, 17.153], [-9.598, -12.123, 17.131], [-8.977, -7.822, 17.104], [-8.316, -3.546, 17.107], [-7.664, 0.738, 17.159], [-5.342, -10.382, 17.14], [-4.686, -6.113, 17.099], [-4.037, -1.829, 17.113], [-3.439, 2.474, 17.131], [0.2, -0.089, 17.181], [-11.756, -18.415, 15.502], [-11.216, -14.116, 15.495], [-15.41, -15.824, 15.508], [-14.834, -11.532, 15.527], [-6.99, -12.389, 15.525], [-6.377, -8.078, 15.474], [-5.712, -3.784, 15.472], [-10.659, -9.803, 15.509], [-10.026, -5.494, 15.485], [-9.337, -1.204, 15.49], [-1.416, -2.081, 15.523], [-5.083, 0.5, 15.496], [-16.558, -13.46, 12.97], [-8.683, -14.319, 12.97], [-12.923, -16.037, 12.97], [-12.317, -11.742, 12.97], [-11.712, -7.446, 12.97], [-11.106, -3.15, 12.97], [-3.231, -4.009, 12.97], [-8.077, -10.023, 12.97], [-7.471, -5.728, 12.97], [-6.865, -1.432, 12.97], [-6.26, 2.864, 12.97], [-2.625, 0.286, 12.97], [-3.635, 2.577, 11.336], [-13.933, -13.746, 11.336], [0.0, 0.0, 11.336], [-10.298, -16.324, 11.336], [-9.692, -12.028, 11.336], [-9.087, -7.732, 11.336], [-8.481, -3.436, 11.336], [-13.327, -9.45, 11.336], [-5.452, -10.31, 11.336], [-4.846, -6.014, 11.336], [-4.24, -1.718, 11.336], [-7.875, 0.859, 11.336], [-11.914, -18.328, 8.793], [-11.308, -14.032, 8.793], [-15.548, -15.751, 8.793], [-14.942, -11.455, 8.793], [-7.067, -12.314, 8.793], [-6.462, -8.019, 8.793], [-5.856, -3.723, 8.793], [-10.702, -9.737, 8.793], [-10.096, -5.441, 8.793], [-9.49, -1.146, 8.793], [-1.615, -2.005, 8.793], [-5.25, 0.573, 8.793], [-6.26, 2.864, 7.152], [-16.558, -13.46, 7.152], [-2.625, 0.286, 7.152], [-12.923, -16.037, 7.152], [-12.317, -11.742, 7.152], [-11.712, -7.446, 7.152], [-11.106, -3.15, 7.152], [-8.683, -14.319, 7.152], [-8.077, -10.023, 7.152], [-7.471, -5.728, 7.152], [-6.865, -1.432, 7.152], [-3.231, -4.009, 7.152]]}}, {"contact_thickness": "8 planes", "contact_strains": [0.0161, -0.0445], "area_A2": 206.09, "weight": 0.5, "values": {"electron_barrier_eV": 0.111, "hole_barrier_eV": 1.913, "work_function_of_slab_underside_eV": 4.06, "vacuum_level_change_on_adding_sheet_eV": 0.688, "rigid_work_of_separation_J_per_m2": 0.306, "spacing_between_outer_planes_A": 3.286}, "largest_force_eV_per_A": 0.005, "structure_from_learned_potential": {"cell_A": [[-7.269, 5.155, 0.0], [-10.904, -20.619, 0.0], [0.0, 0.0, 37.696]], "symbols": ["Zr", "Zr", "S", "S", "S", "S", "S", "S", "Zr", "Zr", "S", "S", "S", "S", "S", "S", "Zr", "Zr", "S", "S", "S", "S", "S", "S", "Zr", "Zr", "S", "S", "S", "S", "S", "S", "Zr", "Zr", "S", "S", "S", "S", "S", "S", "Zr", "Zr", "S", "S", "S", "S", "S", "S", "Zr", "Zr", "S", "S", "S", "S", "S", "S", "Zr", "Zr", "S", "S", "S", "S", "S", "S", "Zr", "Zr", "S", "S", "S", "S", "S", "S", "Zr", "Zr", "S", "S", "S", "S", "S", "S", "Zr", "Zr", "S", "S", "S", "S", "S", "S", "Bi", "Bi", "Bi", "Bi", "Bi", "Bi", "Bi", "Bi", "Bi", "Bi", "Bi", "Bi", "Bi", "Bi", "Bi", "Bi", "Bi", "Bi", "Bi", "Bi", "Bi", "Bi", "Bi", "Bi", "Bi", "Bi", "Bi", "Bi", "Bi", "Bi", "Bi", "Bi", "Bi", "Bi", "Bi", "Bi", "Bi", "Bi", "Bi", "Bi", "Bi", "Bi", "Bi", "Bi", "Bi", "Bi", "Bi", "Bi", "Bi", "Bi", "Bi", "Bi", "Bi", "Bi", "Bi", "Bi", "Bi", "Bi", "Bi", "Bi", "Bi", "Bi", "Bi", "Bi", "Bi", "Bi", "Bi", "Bi", "Bi", "Bi", "Bi", "Bi", "Bi", "Bi", "Bi", "Bi", "Bi", "Bi", "Bi", "Bi", "Bi", "Bi", "Bi", "Bi", "Bi", "Bi", "Bi", "Bi", "Bi", "Bi", "Bi", "Bi", "Bi", "Bi", "Bi", "Bi"], "positions_A": [[-26.586, -25.344, 29.088], [-24.761, -22.746, 26.355], [-26.552, -23.791, 24.764], [-24.786, -24.32, 30.676], [-26.562, -21.717, 24.735], [-24.762, -21.199, 30.695], [-26.581, -22.754, 28.195], [-24.773, -20.168, 27.254], [-26.586, -20.172, 29.132], [-24.792, -17.592, 26.34], [-26.606, -18.658, 24.787], [-24.771, -19.13, 30.692], [-26.621, -16.586, 24.729], [-24.754, -16.02, 30.654], [-26.59, -17.586, 28.203], [-24.788, -15.01, 27.204], [-22.951, -25.338, 29.12], [-21.143, -22.747, 26.359], [-22.941, -23.754, 24.728], [-21.144, -24.305, 30.696], [-22.958, -21.682, 24.801], [-21.123, -21.183, 30.683], [-22.952, -22.751, 28.211], [-21.143, -20.165, 27.234], [-22.952, -20.161, 29.123], [-21.165, -17.595, 26.302], [-22.998, -18.632, 24.722], [-21.129, -19.114, 30.672], [-23.003, -16.558, 24.736], [-21.122, -16.022, 30.618], [-22.957, -17.584, 28.172], [-21.148, -15.011, 27.166], [-22.952, -14.997, 29.064], [-21.153, -12.443, 26.235], [-22.996, -13.494, 24.669], [-21.121, -13.954, 30.604], [-22.991, -11.423, 24.65], [-21.136, -10.894, 30.573], [-22.957, -12.431, 28.096], [-21.135, -9.862, 27.124], [-19.317, -20.153, 29.1], [-17.529, -17.595, 26.268], [-19.363, -18.648, 24.701], [-17.487, -19.106, 30.639], [-19.372, -16.578, 24.679], [-17.494, -16.033, 30.588], [-19.326, -17.582, 28.133], [-17.509, -15.012, 27.137], [-19.316, -15.001, 29.031], [-17.505, -12.435, 26.224], [-19.331, -13.477, 24.633], [-17.489, -13.966, 30.581], [-19.341, -11.407, 24.632], [-17.509, -10.912, 30.574], [-19.32, -12.435, 28.073], [-17.491, -9.863, 27.132], [-19.316, -9.866, 29.007], [-17.476, -7.278, 26.254], [-19.279, -8.31, 24.641], [-17.504, -8.846, 30.583], [-19.29, -6.24, 24.65], [-17.513, -5.775, 30.629], [-19.308, -7.292, 28.088], [-17.485, -4.711, 27.192], [-15.682, -15.01, 29.01], [-13.851, -12.439, 26.232], [-15.679, -13.465, 24.625], [-13.861, -13.982, 30.571], [-15.668, -11.394, 24.649], [-13.88, -10.924, 30.597], [-15.68, -12.442, 28.07], [-13.847, -9.866, 27.156], [-15.681, -9.875, 29.023], [-13.837, -7.28, 26.295], [-15.635, -8.296, 24.665], [-13.877, -8.857, 30.61], [-15.633, -6.224, 24.698], [-13.876, -5.769, 30.663], [-15.674, -7.295, 28.121], [-13.847, -4.71, 27.228], [-12.047, -9.881, 29.055], [-10.208, -7.28, 26.33], [-11.996, -8.287, 24.69], [-10.246, -8.862, 30.645], [-12.009, -6.216, 24.748], [-10.232, -5.754, 30.689], [-12.038, -7.296, 28.162], [-10.225, -4.707, 27.25], [-13.774, -13.885, 21.453], [-13.208, -9.567, 21.461], [-10.143, -16.442, 21.44], [-9.592, -12.146, 21.41], [-8.972, -7.85, 21.363], [-8.296, -3.575, 21.37], [-7.634, 0.706, 21.443], [-5.332, -10.408, 21.402], [-4.67, -6.137, 21.359], [-4.002, -1.866, 21.393], [-3.414, 2.447, 21.422], [0.22, -0.123, 21.463], [-11.735, -18.443, 19.793], [-11.206, -14.143, 19.784], [-15.388, -15.859, 19.797], [-14.823, -11.559, 19.818], [-6.984, -12.41, 19.802], [-6.368, -8.096, 19.739], [-5.686, -3.803, 19.738], [-10.647, -9.833, 19.776], [-10.014, -5.514, 19.748], [-9.311, -1.225, 19.766], [-1.385, -2.115, 19.808], [-5.047, 0.468, 19.789], [-16.558, -13.46, 17.18], [-8.683, -14.319, 17.18], [-12.923, -16.037, 17.18], [-12.317, -11.742, 17.18], [-11.712, -7.446, 17.18], [-11.106, -3.15, 17.18], [-3.231, -4.009, 17.18], [-8.077, -10.023, 17.18], [-7.471, -5.728, 17.18], [-6.865, -1.432, 17.18], [-6.26, 2.864, 17.18], [-2.625, 0.286, 17.18], [-3.635, 2.577, 15.543], [-13.933, -13.746, 15.543], [0.0, 0.0, 15.543], [-10.298, -16.324, 15.543], [-9.692, -12.028, 15.543], [-9.087, -7.732, 15.543], [-8.481, -3.436, 15.543], [-13.327, -9.45, 15.543], [-5.452, -10.31, 15.543], [-4.846, -6.014, 15.543], [-4.24, -1.718, 15.543], [-7.875, 0.859, 15.543], [-11.914, -18.328, 12.933], [-11.308, -14.032, 12.933], [-15.548, -15.751, 12.933], [-14.942, -11.455, 12.933], [-7.067, -12.314, 12.933], [-6.462, -8.019, 12.933], [-5.856, -3.723, 12.933], [-10.702, -9.737, 12.933], [-10.096, -5.441, 12.933], [-9.49, -1.146, 12.933], [-1.615, -2.005, 12.933], [-5.25, 0.573, 12.933], [-6.26, 2.864, 11.297], [-16.558, -13.46, 11.297], [-2.625, 0.286, 11.297], [-12.923, -16.037, 11.297], [-12.317, -11.742, 11.297], [-11.712, -7.446, 11.297], [-11.106, -3.15, 11.297], [-8.683, -14.319, 11.297], [-8.077, -10.023, 11.297], [-7.471, -5.728, 11.297], [-6.865, -1.432, 11.297], [-3.231, -4.009, 11.297], [-3.635, 2.577, 8.647], [-13.933, -13.746, 8.647], [0.0, 0.0, 8.647], [-10.298, -16.324, 8.647], [-9.692, -12.028, 8.647], [-9.087, -7.732, 8.647], [-8.481, -3.436, 8.647], [-13.327, -9.45, 8.647], [-5.452, -10.31, 8.647], [-4.846, -6.014, 8.647], [-4.24, -1.718, 8.647], [-7.875, 0.859, 8.647], [-1.615, -2.005, 7.0], [-11.914, -18.328, 7.0], [-5.25, 0.573, 7.0], [-15.548, -15.751, 7.0], [-14.942, -11.455, 7.0], [-7.067, -12.314, 7.0], [-6.462, -8.019, 7.0], [-11.308, -14.032, 7.0], [-10.702, -9.737, 7.0], [-10.096, -5.441, 7.0], [-9.49, -1.146, 7.0], [-5.856, -3.723, 7.0]]}, "structure_after_dft": {"cell_A": [[-7.269, 5.155, 0.0], [-10.904, -20.619, 0.0], [0.0, 0.0, 37.696]], "symbols": ["Zr", "Zr", "S", "S", "S", "S", "S", "S", "Zr", "Zr", "S", "S", "S", "S", "S", "S", "Zr", "Zr", "S", "S", "S", "S", "S", "S", "Zr", "Zr", "S", "S", "S", "S", "S", "S", "Zr", "Zr", "S", "S", "S", "S", "S", "S", "Zr", "Zr", "S", "S", "S", "S", "S", "S", "Zr", "Zr", "S", "S", "S", "S", "S", "S", "Zr", "Zr", "S", "S", "S", "S", "S", "S", "Zr", "Zr", "S", "S", "S", "S", "S", "S", "Zr", "Zr", "S", "S", "S", "S", "S", "S", "Zr", "Zr", "S", "S", "S", "S", "S", "S", "Bi", "Bi", "Bi", "Bi", "Bi", "Bi", "Bi", "Bi", "Bi", "Bi", "Bi", "Bi", "Bi", "Bi", "Bi", "Bi", "Bi", "Bi", "Bi", "Bi", "Bi", "Bi", "Bi", "Bi", "Bi", "Bi", "Bi", "Bi", "Bi", "Bi", "Bi", "Bi", "Bi", "Bi", "Bi", "Bi", "Bi", "Bi", "Bi", "Bi", "Bi", "Bi", "Bi", "Bi", "Bi", "Bi", "Bi", "Bi", "Bi", "Bi", "Bi", "Bi", "Bi", "Bi", "Bi", "Bi", "Bi", "Bi", "Bi", "Bi", "Bi", "Bi", "Bi", "Bi", "Bi", "Bi", "Bi", "Bi", "Bi", "Bi", "Bi", "Bi", "Bi", "Bi", "Bi", "Bi", "Bi", "Bi", "Bi", "Bi", "Bi", "Bi", "Bi", "Bi", "Bi", "Bi", "Bi", "Bi", "Bi", "Bi", "Bi", "Bi", "Bi", "Bi", "Bi", "Bi"], "positions_A": [[-26.59, -25.344, 28.996], [-24.756, -22.746, 26.287], [-26.559, -23.801, 24.729], [-24.791, -24.321, 30.593], [-26.555, -21.731, 24.653], [-24.761, -21.2, 30.618], [-26.582, -22.749, 28.146], [-24.772, -20.171, 27.179], [-26.586, -20.17, 29.052], [-24.789, -17.598, 26.272], [-26.61, -18.686, 24.772], [-24.768, -19.129, 30.614], [-26.607, -16.618, 24.638], [-24.744, -16.016, 30.572], [-26.587, -17.582, 28.156], [-24.789, -15.013, 27.121], [-22.954, -25.341, 29.037], [-21.139, -22.749, 26.297], [-22.944, -23.731, 24.646], [-21.147, -24.303, 30.616], [-22.945, -21.664, 24.775], [-21.116, -21.184, 30.604], [-22.953, -22.757, 28.163], [-21.142, -20.169, 27.16], [-22.949, -20.165, 29.043], [-21.168, -17.603, 26.241], [-22.992, -18.626, 24.648], [-21.124, -19.112, 30.594], [-22.989, -16.554, 24.694], [-21.115, -16.019, 30.528], [-22.957, -17.59, 28.125], [-21.148, -15.014, 27.08], [-22.948, -14.997, 28.972], [-21.156, -12.448, 26.156], [-22.996, -13.495, 24.601], [-21.113, -13.949, 30.514], [-22.985, -11.423, 24.577], [-21.136, -10.893, 30.472], [-22.956, -12.431, 28.033], [-21.136, -9.862, 27.025], [-19.313, -20.152, 29.018], [-17.53, -17.599, 26.191], [-19.369, -18.672, 24.667], [-17.478, -19.1, 30.555], [-19.374, -16.602, 24.602], [-17.488, -16.028, 30.494], [-19.32, -17.582, 28.079], [-17.512, -15.013, 27.04], [-19.313, -14.999, 28.935], [-17.505, -12.437, 26.136], [-19.335, -13.487, 24.562], [-17.482, -13.958, 30.483], [-19.343, -11.415, 24.551], [-17.512, -10.911, 30.475], [-19.318, -12.435, 28.003], [-17.492, -9.862, 27.033], [-19.318, -9.865, 28.901], [-17.471, -7.274, 26.177], [-19.274, -8.308, 24.574], [-17.505, -8.841, 30.481], [-19.284, -6.236, 24.572], [-17.519, -5.776, 30.538], [-19.314, -7.29, 28.018], [-17.486, -4.709, 27.104], [-15.681, -15.009, 28.906], [-13.85, -12.44, 26.144], [-15.681, -13.466, 24.546], [-13.858, -13.978, 30.471], [-15.666, -11.394, 24.567], [-13.887, -10.928, 30.499], [-15.681, -12.441, 27.996], [-13.847, -9.865, 27.06], [-15.684, -9.876, 28.918], [-13.833, -7.279, 26.219], [-15.641, -8.299, 24.6], [-13.883, -8.858, 30.515], [-15.631, -6.227, 24.621], [-13.882, -5.773, 30.577], [-15.677, -7.292, 28.058], [-13.847, -4.71, 27.145], [-12.052, -9.882, 28.959], [-10.2, -7.275, 26.265], [-11.994, -8.267, 24.618], [-10.251, -8.861, 30.553], [-11.999, -6.198, 24.709], [-10.233, -5.756, 30.61], [-12.045, -7.297, 28.106], [-10.225, -4.707, 27.174], [-13.778, -13.859, 21.371], [-13.221, -9.549, 21.4], [-10.153, -16.417, 21.359], [-9.596, -12.126, 21.337], [-8.973, -7.824, 21.31], [-8.31, -3.55, 21.315], [-7.657, 0.733, 21.369], [-5.339, -10.384, 21.348], [-4.68, -6.116, 21.307], [-4.03, -1.833, 21.322], [-3.433, 2.471, 21.339], [0.206, -0.091, 21.39], [-11.752, -18.418, 19.709], [-11.214, -14.118, 19.701], [-15.406, -15.828, 19.716], [-14.832, -11.534, 19.734], [-6.987, -12.39, 19.733], [-6.373, -8.079, 19.681], [-5.706, -3.786, 19.68], [-10.657, -9.805, 19.717], [-10.022, -5.495, 19.692], [-9.331, -1.206, 19.699], [-1.408, -2.084, 19.733], [-5.076, 0.496, 19.705], [-16.558, -13.46, 17.186], [-8.683, -14.319, 17.186], [-12.923, -16.037, 17.186], [-12.317, -11.742, 17.186], [-11.712, -7.446, 17.186], [-11.106, -3.15, 17.186], [-3.231, -4.009, 17.186], [-8.077, -10.023, 17.186], [-7.471, -5.728, 17.186], [-6.865, -1.432, 17.186], [-6.26, 2.864, 17.186], [-2.625, 0.286, 17.186], [-3.635, 2.577, 15.551], [-13.933, -13.746, 15.551], [0.0, 0.0, 15.551], [-10.298, -16.324, 15.551], [-9.692, -12.028, 15.551], [-9.087, -7.732, 15.551], [-8.481, -3.436, 15.551], [-13.327, -9.45, 15.551], [-5.452, -10.31, 15.551], [-4.846, -6.014, 15.551], [-4.24, -1.718, 15.551], [-7.875, 0.859, 15.551], [-11.914, -18.328, 13.049], [-11.308, -14.032, 13.049], [-15.548, -15.751, 13.049], [-14.942, -11.455, 13.049], [-7.067, -12.314, 13.049], [-6.462, -8.019, 13.049], [-5.856, -3.723, 13.049], [-10.702, -9.737, 13.049], [-10.096, -5.441, 13.049], [-9.49, -1.146, 13.049], [-1.615, -2.005, 13.049], [-5.25, 0.573, 13.049], [-6.26, 2.864, 11.415], [-16.558, -13.46, 11.415], [-2.625, 0.286, 11.415], [-12.923, -16.037, 11.415], [-12.317, -11.742, 11.415], [-11.712, -7.446, 11.415], [-11.106, -3.15, 11.415], [-8.683, -14.319, 11.415], [-8.077, -10.023, 11.415], [-7.471, -5.728, 11.415], [-6.865, -1.432, 11.415], [-3.231, -4.009, 11.415], [-3.635, 2.577, 8.878], [-13.933, -13.746, 8.878], [0.0, 0.0, 8.878], [-10.298, -16.324, 8.878], [-9.692, -12.028, 8.878], [-9.087, -7.732, 8.878], [-8.481, -3.436, 8.878], [-13.327, -9.45, 8.878], [-5.452, -10.31, 8.878], [-4.846, -6.014, 8.878], [-4.24, -1.718, 8.878], [-7.875, 0.859, 8.878], [-1.615, -2.005, 7.237], [-11.914, -18.328, 7.237], [-5.25, 0.573, 7.237], [-15.548, -15.751, 7.237], [-14.942, -11.455, 7.237], [-7.067, -12.314, 7.237], [-6.462, -8.019, 7.237], [-11.308, -14.032, 7.237], [-10.702, -9.737, 7.237], [-10.096, -5.441, 7.237], [-9.49, -1.146, 7.237], [-5.856, -3.723, 7.237]]}}], "notes_on_the_results": {"notes": ["in the slab's own method the sheet's conduction edge lies at −0.10 eV from the Fermi level, so with 0.1 eV of smearing electrons enter that band and hold the Fermi level there; the electron barrier uses HSE06's edge with its spin–orbit shift, which lies at +0.21 eV from that one"]}, "run_times": ["starting structure from the learned potential PET-MAD, 2 runs (160 to 184 atoms): 61 to 75 s each on 16 vCPUs (Intel Xeon).", "r²SCAN+rVV10 relaxation in our DFT code, 2 runs (160 to 184 atoms): 929 to 4,561 s each on 60 vCPUs (AMD EPYC, Intel Xeon).", "r²SCAN+rVV10 single point in our DFT code, 2 runs (160 to 184 atoms): 241 to 571 s each on 60 vCPUs (AMD EPYC, Intel Xeon).", "r²SCAN+rVV10 single points on the whole and its two parts in our DFT code, 2 runs (160 to 184 atoms): 395 to 467 s each on 60 vCPUs (AMD EPYC)."]}